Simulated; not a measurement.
{"formula": "LiClO4·H2O", "space_group": "C2/c", "property": "lattice thermal conductivity", "of": {"temperature_K": 600}, "method": {"name": "the phonons' Boltzmann equation with three-phonon, four-phonon and isotope scattering, and wave-like tunnelling between branches, on forces from r²SCAN", "program": "The DFT code, phono3py 4.13 and FourPhonon 1.3, with our own scripts for the force constants", "known_error": "In our tests near 300 K, some in PBEsol, crystals that were too anharmonic for this method or had imaginary modes came out at 0.3 to 4 times the measured value."}, "notes": ["The crystal is taken as perfectly ordered, and any mixing of its elements on one kind of site, as in a solid solution, would usually lower the conductivity, and greatly if their masses differ widely.", "An element's sites are numbered in the order in which the structure lists them.", "Wavevectors q are in the reciprocal axes of the conventional cell.", "The remaining notes are on the crystal's structure and ground state.", "The gap in r²SCAN is typically 20 to 30% too narrow, by our tests."], "caution": "Some of these results are doubtful; see the notes after them.", "structure": {"cell": {"a": 14.254, "b": 5.308, "c": 10.291, "beta": 111.58}, "sites": [["Li", "4c", 0.25, 0.25, 0], ["Li", "4e", 0, 0.5709, 0.25], ["H", "8f", 0.0986, 0.4515, 0.0168], ["H", "8f", 0.1409, 0.3573, 0.439], ["Cl", "8f", 0.1297, 0.0497, 0.2086], ["O", "8f", 0.0669, 0.1689, 0.6566], ["O", "8f", 0.0697, 0.2767, 0.163], ["O", "8f", 0.1214, 0.4675, 0.9391], ["O", "8f", 0.1707, 0.0454, 0.3604], ["O", "8f", 0.2106, 0.0504, 0.1563]], "relaxed_in": "r²SCAN", "starting_structure": "a calculated one from the Materials Project"}, "values": {"conductivity_W_per_m_K": null}, "ground_state": {"method": "r²SCAN", "program": "dft", "energy_above_hull_meV_per_atom": 34, "magnetic_order": "none"}, "notes_on_the_results": {"notes": ["The conductivity isn't settled, since at 600 K the calculated widths of its phonons are on average 76.2% of their frequencies, counting none as over 100%, and we trust this perturbation theory only up to 8%. Without four-phonon scattering, whose calculated rates are unsure once they are so high, the mean width would be 9.4%. The fitted force constants give no imaginary phonon.", "The solution itself came to 2.14 W/(m K), as a mean over directions. That and the figures below may be far off, and count as no values. In our tests, crystals that were too anharmonic mostly came out at 0.4 to 0.9 times their measured conductivities, but CuI at 4 times. The force constants were fitted to the forces in 70 randomly displaced supercells, with Born charges found by perturbation theory with r²SCAN.", "By direction, the solution came to 1.94 W/(m K) along a, 2.62 along b and 2.40 along c, and its principal values are 1.13, 2.62 and 2.67. The lowest lies 25° from the normal to b and c.", "The heat capacity is 3.24 MJ/(m³ K). In displacements as large as classical thermal motion's, the cubic forces are 22% of the harmonic ones. The strongest bonds set that figure, which says little of a loosely held atom. Over all the modes, most of which carry little heat, the phonons' widths are on average 76.2% of their frequencies, and would be 9.4% without four-phonon scattering. Four-phonon collisions make 75% of the scattering of those that carry the heat.", "Half of the heat is carried by phonons below 44 cm⁻¹, and nine tenths below 268, in a spectrum that reaches 3703 and whose widest gap runs from 1625 to 3628. Half is carried by free paths of over 0.59 nm, in modes that hold 0.34% of the heat capacity. Half is carried by phonons that are faster than 2.4 km/s, and half by those that live longer than 0.20 ps. These medians follow whichever modes still carry the heat, so more scattering can raise them. Those figures are of the mean over directions. In the worst one, half of the heat is carried by modes that hold 0.17% of the heat capacity, and the carriers' velocities have a median component that way of 1.6 km/s, and their lifetimes a median of 0.38 ps. In the best, those are 0.25%, 1.7 km/s and 0.17 ps.", "By frequency, in steps of 200 cm⁻¹ from zero, the shares of the heat are 88, 5, 0, 1, 0 and 5%. By branch, counted from the lowest at each wavevector, the first 6 carry 25, 28, 12, 5, 2 and 4%, and the other 102 together 25%.", "These are the 8 modes with the largest shares of the heat on this mesh of 126 wavevectors, each with its number of equivalent wavevectors, its frequency, speed and lifetime, and their joint share: branch 3 at q = (1/3, 0, 0), ×2, 38 cm⁻¹, 4.2 km/s, 0.52 ps, 6.6%; branch 1 at q = (1/3, 1/7, 0), ×4, 32 cm⁻¹, 2.5 km/s, 0.71 ps, 6.0%; branch 1 at q = (0, 1/7, 0), ×2, 23 cm⁻¹, 2.6 km/s, 1.0 ps, 5.5%; branch 2 at q = (0, 1/7, 0), ×2, 26 cm⁻¹, 2.9 km/s, 0.79 ps, 5.2%; branch 2 at q = (1/3, 0, −1/3), ×2, 32 cm⁻¹, 2.6 km/s, 0.66 ps, 4.4%; branch 1 at q = (0, 1/7, 1/3), ×4, 38 cm⁻¹, 2.4 km/s, 0.41 ps, 3.8%; branch 2 at q = (1/3, 1/7, 0), ×4, 33 cm⁻¹, 2.5 km/s, 0.44 ps, 3.7%; branch 1 at q = (1/3, 0, 0), ×2, 22 cm⁻¹, 2.6 km/s, 0.67 ps, 3.2%. The modes nearest Γ also stand for the longer waves that the mesh misses, so their shares, and those of the lowest frequencies, depend on the mesh. The four-phonon rates are sampled at random, so the lifetime and share of a mode that is scattered mostly that way can be far off.", "It would be 14% higher without four-phonon scattering, the same with one isotope of each element, and the same by relaxation times, which treat every collision as resisting the flow. Tunnelling between modes gives 98% of it, or 2.1 W/(m K), which is left out of the shares of the heat above. In grains of 100 nm, whose walls scatter every phonon, it is 2.14 W/(m K), or 100% as much. That includes 2.1 W/(m K) of tunnelling, which was calculated again with the walls' scattering added to the modes' widths. Of the heat in those grains, tunnelling aside, half is carried below 44 cm⁻¹ and nine tenths below 284, and the lowest three branches carry 64%. With tunnelling, the conductivity within such a grain is 1.94 W/(m K) along a, 2.62 along b and 2.40 along c. Tunnelling isn't calculated again for the mean values without four-phonon scattering and with one isotope of each element, but is held at 2.1 W/(m K).", "By the fitted force constants, the lowest optical mode at Γ is 44 cm⁻¹, with 82% of its kinetic energy on O (48% on O1 and 23% on O2) and 17% on Cl; and the lowest mode of the waves that double the cell, at q = (0, 0, 1/2), is 35 cm⁻¹, with 68% of its kinetic energy on O (29% on O1 and 13% on O2) and 26% on Cl. Under 40 cm⁻¹ the fit can be off by tens of cm⁻¹, and can hide a weak instability. A mode can be low because its atoms are heavy, so these shares needn't show which atom is held most loosely.", "At 600 K its phonons are strongly damped. Heat then also shifts their frequencies, which is left out, and can change the value by a third or more. The widths and the four-phonon share may be too high, and the conductivity too low, since the crystal has stiff bonds, with phonons up to 3703 cm⁻¹, and where such bonds swing, as in a molecular ion, this method can overstate four-phonon scattering. Hydrogen's zero-point motion is large, and its effect on the force constants is left out. In our test, r²SCAN gave LiH 1.5 times its measured conductivity, and NaH 3 times a pressed pellet's.", "A separate calculation of its harmonic spectrum, by frozen waves, found no imaginary mode at its own wavevectors."]}, "run_times": {"this_property": ["Drawing of randomly displaced supercells: 6 s on 4 vCPUs (AMD EPYC).", "r²SCAN single point, 74 runs: from 7 s (108 atoms, 4 k-points) to 25 s (180 atoms, 6 k-points) on 16 vCPUs (AMD EPYC), summing to 17 min.", "r²SCAN DFPT permittivity and Born charges with their ground state (36 atoms, 30 k-points, further k-points of its own for the field's response): 19 s on 16 vCPUs (AMD EPYC).", "phono3py and FourPhonon, phonon Boltzmann transport with three-phonon scattering and randomly sampled four-phonon processes, after a fit of force constants to given forces (36 atoms, 126 three-phonon q-points): 15 min on 16 vCPUs (AMD EPYC).", "Together these used 8.6 vCPU-hours."]}}